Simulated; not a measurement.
{"formula": "BaAu2SiSe3S", "space_group": "P1", "property": "Raman spectrum", "method": {"name": "harmonic modes at Γ, from force constants by displacements in r²SCAN+rVV10, and Born charges and Raman tensors by perturbation theory in r²SCAN, with Placzek's formula for a powder's areas at 532 nm and 300 K, off resonance", "program": "The DFT code, with our own scripts for the modes, their symmetries and their areas", "known_error": "In our tests on 40 insulators, half of 110 measured Raman lines were met within 1.4%, and nine in ten within 7%; the line of largest area was the one that is measured strongest in 8 of 10 crystals (whose spectra we took from memory), and no efficiency was set against a measured one."}, "notes": ["Strongest means of largest area. Widths aren't calculated, and a narrow line may stand taller.", "Only a few kinds of bond are examined in naming a mode's motion, so it may also stretch others.", "Stability away from Γ wasn't calculated.", "The values leave out spin–orbit coupling."], "caution": "Some of these results are doubtful; see the notes after them.", "values": {"lines_allowed_by_symmetry": 21, "strongest_line_cm-1": 253, "strongest_line_percent_of_area": 29, "strongest_line_efficiency_1e-9_per_cm_per_sr": 1700, "total_efficiency_1e-9_per_cm_per_sr": 6000, "lines": [{"frequency_cm-1": 29, "symmetry": "A", "area_percent_of_strongest": null, "kinetic_energy_and_motion": "Ba 55%, Au 21%, Se 20%"}, {"frequency_cm-1": 33, "symmetry": "A", "area_percent_of_strongest": null, "kinetic_energy_and_motion": "Ba 49%, Au 26%, Se 23%"}, {"frequency_cm-1": 48, "symmetry": "A", "area_percent_of_strongest": null, "kinetic_energy_and_motion": "Au 83%"}, {"frequency_cm-1": 60, "symmetry": "A", "area_percent_of_strongest": 10, "kinetic_energy_and_motion": "Au 48%, Ba 37%"}, {"frequency_cm-1": 68, "symmetry": "A", "area_percent_of_strongest": 24, "kinetic_energy_and_motion": "Au 80%, Se 16%"}, {"frequency_cm-1": 84, "symmetry": "A", "area_percent_of_strongest": 27, "kinetic_energy_and_motion": "Au 99%"}, {"frequency_cm-1": 87, "symmetry": "A", "area_percent_of_strongest": 3, "kinetic_energy_and_motion": "Se 49%, Au 17%, Ba 15%"}, {"frequency_cm-1": 109, "symmetry": "A", "area_percent_of_strongest": 2, "kinetic_energy_and_motion": "Se 64%, Ba 26%"}, {"frequency_cm-1": 111, "symmetry": "A", "area_percent_of_strongest": 3, "kinetic_energy_and_motion": "Se 51%, Ba 35%"}, {"frequency_cm-1": 119, "symmetry": "A", "area_percent_of_strongest": 3, "kinetic_energy_and_motion": "Se 83%"}, {"frequency_cm-1": 138, "symmetry": "A", "area_percent_of_strongest": 6, "kinetic_energy_and_motion": "Se 72%, S 17%"}, {"frequency_cm-1": 157, "symmetry": "A", "area_percent_of_strongest": 28, "kinetic_energy_and_motion": "Se 57%, S 18%"}, {"frequency_cm-1": 178, "symmetry": "A", "area_percent_of_strongest": 3, "kinetic_energy_and_motion": "S 55%, Se 39%"}, {"frequency_cm-1": 193, "symmetry": "A", "area_percent_of_strongest": 48, "kinetic_energy_and_motion": "Se 96%"}, {"frequency_cm-1": 204, "symmetry": "A", "area_percent_of_strongest": 54, "kinetic_energy_and_motion": "Se 77%, Au 17%"}, {"frequency_cm-1": 226, "symmetry": "A", "area_percent_of_strongest": 12, "kinetic_energy_and_motion": "Se 67%, Au 32%"}, {"frequency_cm-1": 253, "symmetry": "A", "area_percent_of_strongest": 100, "kinetic_energy_and_motion": "Se 48%, S 37%"}, {"frequency_cm-1": 313, "symmetry": "A", "area_percent_of_strongest": 16, "kinetic_energy_and_motion": "S 86%"}, {"frequency_cm-1": 392, "symmetry": "A", "area_percent_of_strongest": 5, "kinetic_energy_and_motion": "Si 82%, Se 16%"}, {"frequency_cm-1": 408, "symmetry": "A", "area_percent_of_strongest": 2, "kinetic_energy_and_motion": "Si 83%, Se 16%"}, {"frequency_cm-1": 483, "symmetry": "A", "area_percent_of_strongest": 3, "kinetic_energy_and_motion": "Si 62%, S 36%; stretches Si–S"}], "optical_modes_by_where_symmetry_allows_them": {"Raman and infrared": "21A"}, "mean_electronic_permittivity": 6.6}, "structure": {"cell": {"a": 6.518, "b": 6.527, "c": 6.517, "alpha": 74.21, "beta": 60.23, "gamma": 60.78}, "sites": [["Ba", "1a", 0, 0, 0], ["Au", "1a", 0.1731, 0.3166, 0.3244], ["Au", "1a", 0.8344, 0.6671, 0.6837], ["Si", "1a", 0.4877, 0.5002, 0.5113], ["Se", "1a", 0.4648, 0.5118, 0.1677], ["Se", "1a", 0.5375, 0.8301, 0.4942], ["Se", "1a", 0.8411, 0.1634, 0.5232], ["S", "1a", 0.1521, 0.4924, 0.8264]], "relaxed_in": "r²SCAN+rVV10", "starting_structure": "a calculated one from the Open Quantum Materials Database"}, "ground_state": {"method": "r²SCAN+rVV10", "program": "dft", "energy_above_hull_meV_per_atom": 46, "magnetic_order": "none"}, "notes_on_the_results": {"notes": ["Its lines under 50 cm⁻¹ aren't counted among the strongest, in the shares or in the efficiencies. They lie close to the laser's own line, and their areas go nearly as the inverse square of an unsure frequency. As calculated, and in percent of the strongest line above 50 cm⁻¹, those areas are 97 at 29, 55 at 33 and 192 at 48 cm⁻¹.", "In the vibration at 253 cm⁻¹, with the largest move of an atom taken as 0.1 Å, the first-order changes of length include +0.03 Å for Si–S (2.14 Å long), +0.06 Å for Si–Se (2.30 Å long), −0.02 to +0.01 Å for Au–Se (2.45 to 2.46 Å long), −0.05 to 0.00 Å for Ba–S (3.31 to 3.55 Å long, and changing most at 3.55) and −0.03 to +0.01 Å for Ba–Se (3.33 to 3.53 Å long, and changing most at 3.52).", "For the three strongest lines above 50 cm⁻¹, the sites with at least 15% of the kinetic energy are: S (37%), Se1 (19%) and Se2 (16%) in the A line at 253 cm⁻¹; Se2 (71%) and Au2 (16%) in the A line at 204 cm⁻¹; Se1 (51%) and Se3 (44%) in the A line at 193 cm⁻¹. An element's sites are numbered in the structure's order.", "With a least direct gap of only 1.29 eV in r²SCAN+rVV10, the Raman strengths are rough, and in our test a gap of 1.2 eV gave ZnO the wrong strongest line. They grow fast as a gap narrows, so any error in the gap shows in them, and a laser of 2.33 eV that is near the real gap, or above it, gives other strengths, by resonance.", "Polar modes are given at their transverse frequencies, with only the Raman area that is scattered within about 15 cm⁻¹ of those. Their longitudinal and oblique waves scatter at other frequencies, up to 498 cm⁻¹, and are left out of the lines, the total and the shares.", "The remaining notes are on the crystal's structure and ground state.", "At its size, the gap in r²SCAN+rVV10 is typically 20 to 40% too narrow, by our tests, and can be under half the real one."]}, "run_times": {"this_property": ["r²SCAN+rVV10 finite-difference Γ-point phonons with their ground state (8 atoms, 5×5×5 k-mesh): 3.8 min on 16 vCPUs (AMD EPYC).", "r²SCAN DFPT permittivity and Born charges with their ground state (8 atoms, 5×5×5 k-mesh, further k-points of its own for the field's response): 67 s on 16 vCPUs (AMD EPYC).", "r²SCAN DFPT Raman tensors and χ⁽²⁾ with their ground state (8 atoms, 4×4×4 k-mesh, 7×7×7 k-mesh for the density and further k-points of its own for the field's response): 23 min on 16 vCPUs (AMD EPYC).", "Together these used 7.6 vCPU-hours."]}}